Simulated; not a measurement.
{"formula": "AlF3", "space_group": "R-3c", "property": "a dopant's or impurity's charge states, levels and formation energy", "of": {"defect": "In on Al's site"}, "series": ["Guests on Al's site in AlF3 (R-3c)", "In on Al's site in different crystals"], "results": {"r²SCAN": {"method": {"name": "r²SCAN supercell at one k-point, searched from several starting structures in PBEsol, corrected for its size, and set against HSE06's band edges, with the energies of the states that are stable or nearly so from a larger supercell of 152 atoms", "program": "VASP 6.6.1 for the supercells and the alignment of the band edges, and our DFT code for the host's permittivities, gap in HSE06 and competing phases, with our own scripts for the search, the relaxations and the size correction", "known_error": "As it's run here, against 16 measured levels of s and p elements on a site (12 in Si or Ge), this method was 0.09 eV off on average, or 7% of the gap (34% at worst), where guessing mid-gap is 31% off. That passed our mark. It gave no value for 2 more. The tests of the method as it's run here weren't blind: the calculation, and our rules for which values count, were refined after results on those cases had been seen, though nothing was fitted to them. Formation energies were checked only for 8 interstitial 3d metals in Si, and were 0.43 eV (16%) from measured ones on average, and mostly too low.", "formation_energies": "They are VASP's, all lowered by 0.23 eV, which is our DFT code's difference from it on single points at a charge of 0, each with its own elements. That is because VASP's PAW files here are lighter."}, "values": {"host_band_gap_in_HSE06_eV": 10.52, "stable_charges": [0, -1, -2], "transition_levels": [{"charges": "0/-1", "above_valence_band_eV": 9.14, "below_conduction_band_eV": 1.37}, {"charges": "-1/-2", "above_valence_band_eV": 9.3, "below_conduction_band_eV": 1.21}], "formation_energy_with_fermi_level_at_valence_band_top_eV": {"0": 0.61, "-1": 9.75, "-2": 19.05}, "formation_energy_with_fermi_level_in_mid_gap_eV": 0.61, "growth_for_these_energies": {"favours_the_defect": "most", "chemical_potentials_from_elements_at_0_K_eV": {"In": -0.05, "Al": -4.31}, "in_equilibrium_with": ["solid InF₃ from the Materials Project"]}, "unpaired_electrons": {"0": 0, "-1": 1, "-2": 0}}, "bader_charges": {"method": "Bader's partition of r²SCAN's density in our DFT code, on VASP's structures and spins, in units of e. They are usually much smaller than formal charges.", "by_the_cell's_charge": {"0": {"guest": 2.27, "atom_that_it_replaces": 2.66, "nearest_neighbours": [{"element": "F", "count": 6, "mean_charge": -0.82, "in_the_perfect_crystal": -0.89}]}, "−1": {"guest": 1.68, "atom_that_it_replaces": 2.66, "nearest_neighbours": [{"element": "F", "count": 6, "mean_charge": -0.86, "in_the_perfect_crystal": -0.89}]}, "−2": {"guest": 1.0, "atom_that_it_replaces": 2.66, "nearest_neighbours": [{"element": "F", "count": 6, "mean_charge": -0.87, "in_the_perfect_crystal": -0.89}]}}}, "second_code": {"method": "Our DFT code repeated the stable states in r²SCAN as single points on VASP's structures and spins, with its own PAW files and its own energies of the elements. It then searched each for a lower electronic state, with the spin free and the atoms held. The structures, the band edges, any change in a larger supercell and any hydrogen-like estimate are taken from the first calculation, so those aren't checked. For a localised carrier only the closed shell at its structure was repeated, since its energy is taken from that.", "levels_above_valence_band": {"(0/−1)": {"VASP_eV": 9.14, "dft_eV": 9.15, "difference_as_percent_of_the_gap": 0.1}, "(−1/−2)": {"VASP_eV": 9.3, "dft_eV": 9.33, "difference_as_percent_of_the_gap": 0.2}}, "formation_energy_from_the_elements_in_mid_gap": {"VASP_eV": 5.1, "dft_eV": 4.87, "difference_as_percent": -4.6}, "search_by_charge": {"0": "It found no state more than 0.05 eV lower.", "−1": "It found no state more than 0.05 eV lower.", "−2": "It found no state more than 0.05 eV lower."}}, "g0w0": {"method": "Our DFT code ran G₀W₀ from r²SCAN, without spin–orbit coupling, on the host's own cell, with a k-mesh of 3×3×3, and on the defect's closed shells, with the supercell's 64 sites and one k-point. A closed shell's quasiparticle gives the level with the atoms held, and our own code corrects that for the cell's size, taking its charge as a point. VASP's energy of the relaxation that follows is added where an electron leaves, and subtracted where one arrives. A level that takes several electrons at once is the mean of its steps. These levels weren't converged in the cell's size or checked against measurements, and a d or f level can depend strongly on the functional from which G₀W₀ starts.", "host's_gap_eV": 13.68, "levels": {"(0/−1)": {"r²SCAN's_level_as_percent_of_HSE06's_gap": 87, "G₀W₀'s_level_above_its_valence_band_eV": 11.27, "as_percent_of_its_gap": 82, "steps": [{"from_charge": 0, "to_charge": -1, "G₀W₀'s_level_with_the_atoms_held_eV": 13.03, "r²SCAN's_relaxation_energy_eV": 1.56, "change_in_a_larger_supercell_eV": -0.2}]}, "(−1/−2)": {"r²SCAN's_level_as_percent_of_HSE06's_gap": 88, "G₀W₀'s_level_above_its_valence_band_eV": 11.15, "as_percent_of_its_gap": 82, "steps": [{"from_charge": -2, "to_charge": -1, "G₀W₀'s_level_with_the_atoms_held_eV": 8.92, "r²SCAN's_relaxation_energy_eV": 2.33, "change_in_a_larger_supercell_eV": -0.1}]}}}}, "HSE06": {"method": {"name": "HSE06 supercell at one k-point, with the atoms relaxed from where r²SCAN left them after a search in PBEsol, and also from where the other hybrid did, and corrected for its size, with r²SCAN's changes of energy in a larger supercell of 152 atoms", "program": "Our DFT code, after the semilocal runs in VASP 6.6.1, with our own scripts for the search, the relaxations and the size correction", "known_error": "As it's run here, against 18 measured levels of s and p elements on a site (13 in Si or Ge), this method was 0.08 eV off on average, or 9% of the gap (36% at worst), and mostly too high, where guessing mid-gap is 32% off. That passed our mark. The tests of the method as it's run here weren't blind: the calculation, and our rules for which values count, were refined after results on those cases had been seen, though nothing was fitted to them."}, "values": {"stable_charges": null, "transition_levels": null}}, "DD-RSH-CAM": {"method": {"name": "DD-RSH-CAM supercell at one k-point, with the atoms relaxed from where r²SCAN left them after a search in PBEsol, and also from where the other hybrid did, and corrected for its size, with r²SCAN's changes of energy in a larger supercell of 152 atoms", "program": "Our DFT code, after the semilocal runs in VASP 6.6.1, with our own scripts for the search, the relaxations and the size correction", "known_error": "As it's run here, against 16 measured levels of s and p elements on a site (13 in Si or Ge), this method was 0.10 eV off on average, or 10% of the gap (42% at worst), and mostly too high, where guessing mid-gap is 31% off. That passed our mark. It gave no value for 2 more. The tests of the method as it's run here weren't blind: the calculation, and our rules for which values count, were refined after results on those cases had been seen, though nothing was fitted to them."}, "values": {"host_band_gap_eV": 15.53, "stable_charges": null, "transition_levels": [{"charges": "+1/0", "above_valence_band_eV": null, "below_conduction_band_eV": null}, {"charges": "0/-2", "above_valence_band_eV": 12.87, "below_conduction_band_eV": 2.66}]}}}, "agreement": "This defect has no settled list of stable charges in HSE06 or DD-RSH-CAM, so the functionals aren't compared on those, or on whether it has donor or acceptor levels. No level has a value in two of them. Levels that aren't settled in HSE06 and DD-RSH-CAM are left out of this comparison, and may differ more. These results aren't independent: the hybrids start from r²SCAN's structures and spins, or from each other's, and try no other charge, and r²SCAN takes HSE06's band edges.", "formation_energy_from_the_elements_in_mid_gap": {"about": "The guest comes from its element at 0 K, and any atom that it replaces returns to its own, so no compound limits their chemical potentials. The Fermi level is in the middle of HSE06's gap, and each method has its own lowest charge there. The elements have r²SCAN's structures and magnetic orders in each method, but for weak moments and moves worth under 0.05 eV, and any change that r²SCAN found in a larger supercell is added in each. Unless it's noted otherwise, the r²SCAN and rev-vdW-DF2 values are VASP's, shifted by our DFT code's difference from it on single points in r²SCAN. The HSE06 value comes from the same code and supercells as its levels, with no dispersion forces. The rev-vdW-DF2 value comes from single points in VASP on r²SCAN's structures and spins, at each charge within 0.5 eV of the lowest in r²SCAN. HSE06's and rev-vdW-DF2's formation energies haven't been checked against measurements. The shift of VASP's values is 0.23 eV downwards.", "r²SCAN": {"program": "VASP, shifted towards our DFT code", "charge": 0, "energy_eV": 4.87}, "HSE06": {"no_value": "It isn't settled in this method."}, "rev-vdW-DF2": {"program": "VASP, shifted towards our DFT code", "charge": 0, "energy_eV": 4.97}, "agreement": {"on_the_sign": "they agree", "spread_eV": 0.1, "spread_as_percent_of_the_mean_size": 2}}, "explaining_quantities": {"about": "These are for the first supercell, and the charges that came out stable, except those whose energy is only an estimate. Each functional relaxes from the last one's structure, and stops once it's predicted to gain under 8 meV more (16 in r²SCAN, after its first step), so distances may be a few hundredths of an Å off its own minimum, or still the last one's. One k-point can split bonds that should be equal, by as much as 6% for a soft centre in a narrow gap, and so a splitting of that size doesn't show a real distortion. A guest's move off its site may be false too. Orbitals are Kohn–Sham ones at the supercell's one k-point, which misses the band edges, and count from that functional's own valence-band top with no correction for the cell's charge, so they aren't transition levels. The nearest atoms needn't all be bonded.", "host_band_edges_on_r²SCAN's_structure_with_the_mean_potentials_aligned": {"r²SCAN": {"valence_band_top_eV": 0.0, "conduction_band_bottom_eV": 9.08}, "HSE06": {"valence_band_top_eV": -1.18, "conduction_band_bottom_eV": 9.34}}, "host_static_permittivity_in_r²SCAN_principal_values": [4.7, 4.7, 5.0], "r²SCAN": {"moments_and_shares": "within VASP's atomic spheres", "nearest_atoms_of_the_replaced_atom_Å": {"F": [1.8, 1.8, 1.8, 1.8, 1.8, 1.8]}, "by_charge": {"+1": {"is_settled": false, "nearest_atoms_Å": {"F": [1.98, 2.01, 2.01, 2.02, 2.02, 2.38]}, "guest_off_its_site_Å": 0.29, "largest_move_of_a_host_atom_Å": 0.55, "percent_of_the_trapped_carrier_on_the_guest": 0}, "0": {"nearest_atoms_Å": {"F": [2.03, 2.03, 2.03, 2.04, 2.04, 2.04]}, "guest_off_its_site_Å": 0.01, "largest_move_of_a_host_atom_Å": 0.29, "the_cell's_moment_μB": 0, "highest_filled_orbital": {"eV": 0.07, "percent_on_the_guest": 0}, "lowest_empty_orbital": {"eV": 8.31, "percent_on_the_guest": 53}}, "-1": {"nearest_atoms_Å": {"F": [2.18, 2.18, 2.18, 2.19, 2.19, 2.2]}, "guest_off_its_site_Å": 0.24, "largest_move_of_a_host_atom_Å": 0.64, "the_cell's_moment_μB": 1, "moment_on_the_guest_μB": 0.47, "highest_filled_orbital": {"eV": 6.95, "percent_on_the_guest": 59}, "lowest_empty_orbital": {"eV": 7.94, "percent_on_the_guest": 59}}, "-2": {"nearest_atoms_Å": {"F": [2.2, 2.21, 2.21, 2.22, 2.44, 2.49], "Al": [2.69]}, "guest_off_its_site_Å": 0.67, "largest_move_of_a_host_atom_Å": 1.49, "the_cell's_moment_μB": 0, "highest_filled_orbital": {"eV": 6.01, "percent_on_the_guest": 53}, "lowest_empty_orbital": {"eV": 9.97, "percent_on_the_guest": 10}}}}, "HSE06": {"moments_and_shares": "Hirshfeld's and Voronoi's, in our DFT code", "nearest_atoms_of_the_replaced_atom_Å": {"F": [1.8, 1.8, 1.8, 1.8, 1.8, 1.8]}, "by_charge": {"0": {"is_settled": false, "nearest_atoms_Å": {"F": [2.01, 2.01, 2.02, 2.03, 2.03, 2.03]}, "guest_off_its_site_Å": 0.01, "largest_move_of_a_host_atom_Å": 0.28, "the_cell's_moment_μB": 0, "highest_filled_orbital": {"eV": 0.05, "percent_on_the_guest": 0}, "lowest_empty_orbital": {"eV": 9.98, "percent_on_the_guest": 30}}, "-1": {"is_settled": false, "nearest_atoms_Å": {"F": [2.16, 2.16, 2.16, 2.17, 2.17, 2.17]}, "guest_off_its_site_Å": 0.22, "largest_move_of_a_host_atom_Å": 0.61, "the_cell's_moment_μB": 1, "moment_on_the_guest_μB": 0.53, "highest_filled_orbital": {"eV": 7.81, "percent_on_the_guest": 44}, "lowest_empty_orbital": {"eV": 9.6, "percent_on_the_guest": 40}}, "-2": {"is_settled": false, "nearest_atoms_Å": {"F": [2.19, 2.21, 2.21, 2.23, 2.47, 2.5], "Al": [2.71]}, "guest_off_its_site_Å": 0.67, "largest_move_of_a_host_atom_Å": 1.52, "the_cell's_moment_μB": 0, "highest_filled_orbital": {"eV": 6.55, "percent_on_the_guest": 43}, "lowest_empty_orbital": {"eV": 11.38, "percent_on_the_guest": 6}}}}, "DD-RSH-CAM": {"moments_and_shares": "Hirshfeld's and Voronoi's, in our DFT code", "nearest_atoms_of_the_replaced_atom_Å": {"F": [1.77, 1.77, 1.77, 1.77, 1.77, 1.77]}, "by_charge": {"+1": {"is_settled": false, "nearest_atoms_Å": {"F": [1.94, 1.98, 1.98, 1.98, 1.98, 2.37]}, "guest_off_its_site_Å": 0.23, "largest_move_of_a_host_atom_Å": 0.94, "the_cell's_moment_μB": 1, "moment_on_the_guest_μB": 0.0, "highest_filled_orbital": {"eV": 0.06, "percent_on_the_guest": 0}, "lowest_empty_orbital": {"eV": 8.66, "percent_on_the_guest": 0}}, "0": {"is_settled": false, "nearest_atoms_Å": {"F": [2.0, 2.0, 2.0, 2.0, 2.0, 2.0]}, "guest_off_its_site_Å": 0.0, "largest_move_of_a_host_atom_Å": 0.31, "the_cell's_moment_μB": 0, "highest_filled_orbital": {"eV": 0.03, "percent_on_the_guest": 0}, "lowest_empty_orbital": {"eV": 15.23, "percent_on_the_guest": 25}}, "-2": {"is_settled": false, "nearest_atoms_Å": {"F": [2.14, 2.14, 2.16, 2.16, 2.51, 2.51], "Al": [2.62]}, "guest_off_its_site_Å": 0.69, "largest_move_of_a_host_atom_Å": 1.73, "the_cell's_moment_μB": 0, "highest_filled_orbital": {"eV": 8.12, "percent_on_the_guest": 44}, "lowest_empty_orbital": {"eV": 16.35, "percent_on_the_guest": 5}}}}}, "structure": {"host": {"relaxed_in": "r²SCAN", "relaxed_by": "our DFT code", "cell": {"a": 4.884, "c": 12.484}, "sites": [["Al", "6b", 0, 0, 0], ["F", "18e", 0.4135, 0, 0.25]], "starting_structure": "a measured one from the Crystallography Open Database"}, "defect_in_r²SCAN": {"supercell_vectors_Å": [[-4.884, -8.459, 0.0], [-9.768, 0.0, 0.0], [-4.884, -2.82, -8.323]], "the_16_nearest_atoms_from_the_guest_by_charge_Å": {"+1, not settled": [["F", -0.77, -1.49, -1.05], ["F", -0.91, 1.54, -0.91], ["F", 1.73, 0.4, -0.95], ["F", 1.1, -1.03, 1.34], ["F", -1.49, -0.02, 1.36], ["F", 0.93, 1.72, 1.35], ["F", 1.41, -2.91, -0.78], ["Al", 0.04, -2.76, -1.98], ["F", 1.07, -1.55, -2.87], ["F", -3.3, 0.56, -0.81], ["F", -1.91, 0.17, -2.87], ["F", -1.94, -2.62, 1.19], ["Al", -2.4, 1.66, -1.93], ["Al", -2.4, -1.25, 2.32], ["Al", 2.6, 1.61, -1.94], ["F", 1.09, 1.94, -2.89]], "0": [["F", 1.66, 0.21, -1.15], ["F", 0.65, 1.53, 1.16], ["F", -1.01, 1.33, -1.16], ["F", 1.01, -1.33, 1.16], ["F", -1.67, -0.22, 1.16], ["F", -0.65, -1.55, -1.16], ["F", 2.01, 2.77, -1.0], ["F", -1.4, 3.12, 1.0], ["F", 1.39, -3.13, -1.0], ["Al", 2.49, 1.43, -2.12], ["F", 3.41, -0.36, 1.0], ["F", -2.01, -2.78, 1.0], ["F", -3.41, 0.35, -1.0], ["Al", 0.01, 2.87, 2.12], ["Al", -2.49, 1.45, -2.12], ["Al", 2.49, -1.45, 2.12]], "-1": [["F", -0.88, -1.78, -0.89], ["F", -1.64, -0.2, 1.42], ["F", 1.98, 0.09, -0.91], ["F", 0.67, 1.51, 1.43], ["F", 1.01, -1.33, 1.42], ["F", -1.06, 1.68, -0.92], ["F", -1.99, -0.01, -2.82], ["F", 1.01, 1.72, -2.82], ["Al", -2.49, 1.5, -1.88], ["F", -3.36, 0.38, -0.75], ["F", 2.02, 2.71, -0.75], ["Al", 2.56, 1.39, -1.88], ["F", 1.0, -1.75, -2.83], ["Al", -0.05, -2.93, -1.88], ["F", 1.37, -3.12, -0.76], ["F", -1.43, 3.14, 1.25]], "-2": [["F", 1.74, -1.28, 0.39], ["F", -0.23, -1.31, -1.77], ["F", 1.11, 1.81, 0.62], ["F", -0.59, 1.42, -1.6], ["F", -2.15, 0.76, 0.86], ["F", 1.87, 0.52, -1.56], ["Al", -2.02, -0.96, 1.51], ["F", -1.63, -2.56, 0.55], ["F", -0.61, -1.54, 2.67], ["F", -0.58, 1.96, 2.65], ["F", -3.05, 0.52, -1.57], ["F", -0.98, 3.29, 0.54], ["Al", 0.45, 3.06, 1.61], ["F", 2.41, 0.19, 2.56], ["Al", 2.95, -1.29, 1.6], ["Al", -2.0, 1.61, -2.57]]}}}, "notes": {"on all the methods": ["Charges from +2 to −2 were calculated, in a supercell of 64 atoms whose images lie 9.8 Å apart. There, at one mean-value k-point, away from Γ, VASP relaxed 43 defect structures with PBEsol, and then, with r²SCAN, the best at each charge that the defect held. A relaxation stops, often at its first step in the second functional, once it is predicted to gain under 4 meV more in the first or 8 meV in the second (16 after its first step), and that gain is counted. One that runs out of steps may have up to 50 meV left. The size correction (after Kumagai and Oba) uses a static permittivity of 4.7 to 5.0 by axis. Of the structures in PBEsol, 20 began from random distortions, at charges of 0, −1 and −2. Where PBEsol left other forms near the best there, the lowest few were relaxed in r²SCAN too. Last, two in PBEsol began from the best structure of a nearby charge. That stage, with its finds carried to nearby charges, lowered the first supercell's own state by 0.22 eV at −2.", "An electron that might trap itself beside it wasn't sought.", "Every value leaves out spin–orbit coupling, which in r²SCAN hardly changes the host's gap.", "The host was relaxed with its symmetry kept. On a coarser k-mesh that both codes took, VASP's gap with the supercell's PAW files differs from our DFT code's in HSE06 by −0.041 eV (−0.4%), and in DD-RSH-CAM by −0.172 eV (−1.1%). The conduction-band bottom is set by our DFT code's gap, so depths below it from VASP's cells would change by as much against VASP's own.", "DD-RSH-CAM's share of exact exchange comes from the electronic permittivity in r²SCAN, and wasn't made self-consistent. Fitted to the screening in the random-phase approximation on r²SCAN's bands, its inverse range is 1.55 Å⁻¹.", "The search can still miss a lower structure. In 91 settled defects of a random sample, twelve further random starting structures at each charge that they held lowered the least energy at some Fermi level by over 0.1 eV in 11, in r²SCAN's first supercell. The median of those falls was 0.4 eV (17% of the gap), and the largest 1.9 eV. Counting unstable charges too, 27 of 424 states fell by over 0.1 eV. This record's values include no such further random structures.", "At a charge of −2, the stage with random starts replaced the search's earlier state, for a gain of under 0.5 eV. That earlier state didn't go on to any larger supercell or hybrid, where it could be the lower. ", "To scale any error here, 0.1 eV is 0.95% of this crystal's gap in HSE06. The tests and other runs of ours that the methods' notes cite mostly used earlier builds of the programs."], "on r²SCAN": ["Aligned by the mean electrostatic potential, HSE06's valence-band top lies 1.18 eV below r²SCAN's, and its conduction-band bottom 0.26 eV above r²SCAN's, whose gap is 9.08 eV with the supercell's settings. Unless it is said below, a deep level stays put while those edges move, so its depth changes by that edge's shift.", "With r²SCAN, VASP also relaxed the states that are stable or nearly so in a larger supercell, of 152 atoms whose images lie 12.5 Å apart, and corrected them likewise. That changed their energies by +0.13 eV at +1 with the hole trapped, −0.03 eV at 0, −0.24 eV at −1 and −0.34 eV at −2. The results include those changes, while the structures and the relaxation that follows a capture are the first cell's. Any other charge takes the change of the nearest one that was repeated without a trapped carrier. Counting from the valence-band top, the first cell alone gave (+1/0) at 1.63 eV; (0/−1) at 9.35 eV; (−1/−2) at 9.40 eV. Not all of that is settled. A still larger cell might move (+1/0) and (0/−1) by up to as much again, either way.", "At a charge of 0, it has 6 F at 2.03 Å, where Al had 6 F at 1.80 Å. At a charge of −1, with one unpaired electron and 61% of the atoms' spin on one In, it has 6 F at 2.19 Å, where Al had 6 F at 1.80 Å. At a charge of −2, it has 6 F at 2.20 to 2.49 Å, where Al had 6 F at 1.80 Å, and lies 0.7 Å off the site, and one F atom has moved 1.5 Å away from the defect's site. At a charge of +1 the defect has the localised hole. 87% of its orbital is on one F, with 7% on another F nearby. The first F's bond to Al, of 1.77 Å, lengthens by 0.26 Å, and its bond to In, of 2.03 Å, lengthens by 0.35 Å. The angle between those two bonds closes from 140° to 130°.", "The following capture's numbers are only for information, and aren't settled, since the energy of one of its two charges isn't. At a charge of +1 the defect can capture an electron from the conduction-band bottom, which frees 9.05 eV. The atoms then move, by 3.8 amu^½ Å in mass-weighted distance, and give 2.28 eV to phonons, so the emission peaks at 6.77 eV. Of that relaxation, 0.65 eV is the correction for the cell's size, mostly for the ions' polarisation beyond it. The motion and its forces are only those within the cell. By the forces that set off that motion, the phonons' mean energy is 50 meV, and so the Huang–Rhys factor is 45. That makes the band 0.80 eV wide at half its height in the cold, and 0.92 eV at 300 K. The two states' parabolas cross 5.0 eV up, which is the classical barrier to capture without light. Any error in HSE06's gap passes into these energies.", "A hole traps itself beside it by 1.46 eV, and in the perfect crystal by 1.62 eV, so the defect hardly binds it, and the energy and levels at a charge of +1 aren't counted.", "These numbers aren't settled, and are only for information. With the Fermi level at the valence-band top, the formation energy came out at −0.85 eV at a charge of +1. A localised carrier's energy is from an orbital of the distorted cell without it, and moves with its band edge from r²SCAN to HSE06. Counted from the valence-band top, the runs put the level (+1/0) at 1.46 eV.", "F₂ is taken as no richer than at 1000 K and 1 bar, and all else is at 0 K. With the Fermi level less than 0.99 eV below the conduction-band bottom its energy is below zero, so it would form until it had pushed the Fermi level back.", "The supercell's shape and volume were held, and the strain around this In reaches its images, so the formation energies may be too high or too low.", "The charge −1 is stable by only 0.08 eV, which is within this method's error, so it may not be stable at all. HSE06 often makes so wide a gap too narrow, by a few tenths of an eV or, in the widest, by over 2 eV, so levels may lie further from one edge or both than is given, and one just inside the true gap may be missed. The edges' error also passes into the formation energies of charged states, and of those with a shallow or localised carrier.", "The chemical potentials rest on energies at 0 K in r²SCAN, by our DFT code, of the elements, the host and any competing phases, each relaxed within its symmetry and searched for lower magnetic states in small cells. Those phases were picked from lists of known and predicted crystals by earlier calculations and learned potentials' estimates, so one may have been missed. Unmeasured cells that seem to be only the host with a little of the guest weren't counted.", "The formation energy depends only on the difference between the two chemical potentials, and other pairs may give the same.", "Only the nearest neighbours are listed, so longer bonds may be left out."], "on HSE06": ["Our DFT code then relaxed the perfect cell and six of the defect's structures in HSE06, on the same lattice. The perfect cell's atoms moved by up to 0.01 Å, which gained 0.02 eV, and the defect's structures were given the same moves beforehand. The valence-band top and the gap of 10.54 eV are HSE06's by our DFT code for the crystal's own cell, whose atoms were relaxed likewise, but on a k-mesh and with its symmetry kept. That widened the gap by 0.03 eV.", "At each structure's end our DFT code searched for a lower electronic state, with the net spin free. The atoms were held in that search, so it can miss a state that is lower only once they have moved. For the states that count it found none more than 0.03 eV lower.", "At a charge of +1 the defect was also relaxed from the structure and spin that it has in DD-RSH-CAM, which gave no clearly lower state that it holds tightly. At a charge of −2 the defect was also relaxed from the structure and spin that it has in DD-RSH-CAM, which gave no clearly lower state that it holds tightly.", "With r²SCAN, VASP also relaxed the states that are stable or nearly so in a larger supercell, of 152 atoms whose images lie 12.5 Å apart, and corrected them likewise. That changed their energies by +0.13 eV at +1, −0.03 eV at 0, −0.24 eV at −1 and −0.34 eV at −2. HSE06 wasn't run in that cell, and its energies at those charges are given the same changes. A still larger cell might move a level by up to as much again, either way. Any other charge takes the change of the nearest one that was repeated without a trapped carrier. Where its own hole is spread and not trapped, that state takes the change of the one without it.", "Its levels in HSE06 aren't settled, since the study in r²SCAN, with self-interaction taken out, traps a hole on it, and the hybrid binds it less than that study does, and by under 0.6 eV if at all, starting from a structure from that study.", "Counting from the valence-band top, the study from r²SCAN's energies, in HSE06's gap of 10.52 eV on r²SCAN's structure, has (+1/0) at 1.46 eV; (0/−1) at 9.14 eV; (−1/−2) at 9.30 eV. That study's energy at a charge of +1 isn't plain r²SCAN's, whose self-interaction tends to spread a carrier. The trapped hole's energy is taken from its orbital, as calculated in the same structure without that carrier. Not all of that study's levels are settled.", "These further numbers aren't settled. By HSE06's own states, at +1, 0, −1 and −2, (+1/0) lies 0.08 eV inside the valence band, (0/−1) lies 1.40 eV below the conduction-band bottom and (−1/−2) lies 1.29 eV below the conduction-band bottom."], "on DD-RSH-CAM": ["Our DFT code then relaxed the perfect cell and five of the defect's structures in DD-RSH-CAM, on the same lattice. The perfect cell's atoms moved by up to 0.14 Å, which gained 0.98 eV, and the defect's structures were given the same moves beforehand. The valence-band top and the gap of 15.53 eV are DD-RSH-CAM's by our DFT code for the crystal's own cell, whose atoms were relaxed likewise, but on a k-mesh and with its symmetry kept. That widened the gap by 0.12 eV. DD-RSH-CAM's share of exact exchange falls from 100% at short range to 51% at long range, which is the inverse of the crystal's electronic permittivity, and is half way between at 0.3 Å.", "The study in r²SCAN has these doubts. A hole traps itself beside it by 1.46 eV, and in the perfect crystal by 1.62 eV, so the defect hardly binds it, and the energy and levels at a charge of +1 aren't counted. The hybrid started only from its structures and what those became in the other hybrid, so a level beside a charge of +1 isn't settled here either.", "At each structure's end our DFT code searched for a lower electronic state, with the net spin free. The atoms were held in that search, so it can miss a state that is lower only once they have moved. For the states that count it found none more than 0.03 eV lower.", "At a charge of −2 the defect was also relaxed from the structure and spin that it has in HSE06, which gave no clearly lower state that it holds tightly.", "With r²SCAN, VASP also relaxed the states that are stable or nearly so in a larger supercell, of 152 atoms whose images lie 12.5 Å apart, and corrected them likewise. That changed their energies by +0.13 eV at +1, −0.03 eV at 0, −0.24 eV at −1 and −0.34 eV at −2. DD-RSH-CAM wasn't run in that cell, and its energies at those charges are given the same changes. A still larger cell might move a level by up to as much again, either way. Any other charge takes the change of the nearest one that was repeated without a trapped carrier. Where its own hole is spread and not trapped, that state takes the change of the one without it.", "As the Fermi level rises through the gap, the defect's charge seems to go from +1 to 0, then −2. (+1/0) isn't settled, and came out 2.92 eV above the valence-band top and 12.61 eV below the conduction-band bottom. (0/−2) lies 12.87 eV above the valence-band top and 2.66 eV below the conduction-band bottom. It takes more than one electron at once (negative U), and there the charge −1 lies 0.24 eV higher.", "Counting from the valence-band top, the study from r²SCAN's energies, in HSE06's gap of 10.5 eV, has (+1/0) at 1.46 eV; (0/−1) at 9.14 eV; (−1/−2) at 9.30 eV. That puts (+1/0) 9.05 eV, (0/−1) 1.37 eV and (−1/−2) 1.21 eV below HSE06's conduction-band bottom. That study's energy at a charge of +1 isn't plain r²SCAN's, whose self-interaction tends to spread a carrier. The trapped hole's energy is taken from its orbital, as calculated in the same structure without that carrier. Not all of that study's levels are settled.", "At a charge of 0, it has 6 F at 2.00 Å, where Al had 6 F at 1.77 Å. At a charge of +1, with one unpaired electron and 95% of the atoms' spin on one F, it has 5 F at 1.94 to 1.98 Å, where Al had 6 F at 1.77 Å (of which 1 F is now 2.37 Å away), and one F atom has moved 0.9 Å off its site. At a charge of −2, it has 6 F at 2.14 to 2.51 Å, where Al had 6 F at 1.77 Å, and lies 0.7 Å off the site, and one F atom has moved 1.7 Å away from the defect's site.", "The defect's own relaxation in DD-RSH-CAM gained 0.23 eV at +1, 0.05 eV at 0, 0.16 eV at −1 and 0.38 eV at −2. With self-interaction taken out, the study in r²SCAN traps a hole 1.46 eV from the valence-band top, at a charge of +1. Methods can differ by half an eV or more on such a carrier, even on one structure.", "The following capture's numbers are only for information, and aren't settled, since its level isn't. At a charge of +1 the defect can capture an electron from the conduction-band bottom, which frees 12.61 eV. The atoms then move, by 4.7 amu^½ Å in mass-weighted distance, and give 3.50 eV to phonons, so the emission peaks at 9.11 eV. Of that relaxation, 0.67 eV is the correction for the cell's size, mostly for the ions' polarisation beyond it. The motion and its forces are only those within the cell. By the forces that set off that motion, the phonons' mean energy is 41 meV, and so the Huang–Rhys factor is 84. That makes the band 0.90 eV wide at half its height in the cold, and 1.10 eV at 300 K. The two states' parabolas cross 5.9 eV up, which is the classical barrier to capture without light. Any error in DD-RSH-CAM's gap passes into these energies.", "In our tests on seven alkali halides, DD-RSH-CAM's gap was within 0.45 eV of the measured one in five, and 0.8 and 1.3 eV too wide in the two fluorides. So this gap may be too wide, and levels may lie nearer one edge or both than is given.", "The search can miss holes that are trapped on separate anions, and the hybrid was given a further start for them only where its notes say so, on one choice of atoms. So a state with several holes may lie lower than any here, by some tenths of an eV or more, which would move or add levels on the valence band's side.", "Only the nearest neighbours are listed, so longer bonds may be left out."]}, "run_times": ["HSE06 single point, with a search for lower states, in our DFT code (64 atoms): 109 s on 8 vCPUs (AMD EPYC).", "HSE06 relaxation, with a search for lower states, in our DFT code (64 atoms): 71 s on 8 vCPUs (AMD EPYC).", "HSE06 band edges of the host in our DFT code (8 atoms): 6 s on 16 vCPUs (AMD EPYC).", "HSE06 relaxation of the host's own cell in our DFT code (8 atoms): 19 s on 8 vCPUs (AMD EPYC).", "HSE06 band edges of the host in our DFT code (8 atoms): 10 s on 8 vCPUs (AMD EPYC).", "HSE06 relaxation, with a search for lower states, in our DFT code, 6 runs (64 atoms): 12 to 29 s each on one H200.", "DD-RSH-CAM single point, with a search for lower states, in our DFT code (64 atoms): 190 s on 8 vCPUs (AMD EPYC).", "DD-RSH-CAM relaxation, with a search for lower states, in our DFT code (64 atoms): 182 s on 8 vCPUs (AMD EPYC).", "DD-RSH-CAM band edges of the host in our DFT code (8 atoms): 11 s on 16 vCPUs (AMD EPYC).", "DD-RSH-CAM relaxation of the host's own cell in our DFT code (8 atoms): 32 s on 8 vCPUs (AMD EPYC).", "DD-RSH-CAM band edges of the host in our DFT code (8 atoms): 18 s on 8 vCPUs (AMD EPYC).", "DD-RSH-CAM relaxation, with a search for lower states, in our DFT code, 4 runs (64 atoms): 22 to 48 s each on one H200.", "DD-RSH-CAM relaxation, with a search for lower states, in our DFT code (64 atoms): 27 s on one H100.", "DD-RSH-CAM single point, with a search for lower states, in our DFT code (64 atoms): 14 s on one H100.", "r²SCAN single point, with a search for lower states, in our DFT code, 5 runs (64 atoms): 20 to 27 s each on 8 vCPUs (AMD EPYC).", "r²SCAN single point of a reference in our DFT code, 2 runs (1 atoms): 3 to 4 s each on 8 vCPUs (AMD EPYC).", "G₀W₀ of the host in our DFT code (8 atoms): 5 s on 16 vCPUs (AMD EPYC).", "G₀W₀ of a doped supercell in our DFT code, 2 runs (64 atoms): 23 to 45 s each on 16 vCPUs (AMD EPYC, Intel Xeon)."]}